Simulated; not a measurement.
{"formula": "Sr2RhGa3", "space_group": "P6_3/mmc", "property": "orbital make-up of the electronic states", "method": {"name": "r²SCAN, with Löwdin's projections of the states", "program": "our DFT code", "known_error": "In our tests on 61 crystals, our DFT code and VASP agreed within 0.05 eV on a centre and 1 point on a share nine times in ten, but another choice of orbitals often changes a share by 10 to 60% of itself, and typically moves a centre by 0.1 eV, or by 0.3 for an early metal's d and 0.7 for a metal's p."}, "notes": ["Our DFT code projects the states on free atoms' orbitals, made orthogonal by Löwdin's method, and our own script averages over energy, so counts and shares are approximate.", "A shell's centre is the mean energy of the middle 80% of its filled states, over all its element's atoms, and its marks are the means around their 10% and 90% points. Its count includes its share of the bonds, so a formally empty shell has one too.", "Energies are from the Fermi level, and states are counted down to −12 eV, or −17 for Ga 4s and Ga 4p. A shell may have gaps between its marks, so its centre is a mean and needn't be a level. Weight in a distant band can pull a mark far out, and the centre too.", "Densities of states are of both spins, and are converged to about 5%, except beside narrow peaks and in dips. Those at the Fermi level are averaged over about 0.1 eV, so beside a steep edge they take in its tail.", "The rest of the states lies in shells that aren't named, such as most elements' outer s, or in no orbital, as between the atoms. Most metals' empty p shells aren't projected on, so their neighbours' counts and shares take in part of that weight.", "The empty d shell of Sr is projected on for the shares, and not for the counts.", "The d shell of Sr is wide enough to take in part of the neighbours' states, so its weight at the Fermi level can be too high."], "values": {"filled_shells": {"Rh 4d": {"electrons_per_atom": 8.5, "centre_eV": -2.17, "lower_mark_eV": -3.5, "upper_mark_eV": -1.1}, "Ga 4s": {"electrons_per_atom": 1.3, "centre_eV": -6.09, "lower_mark_eV": -8.8, "upper_mark_eV": -2.4}, "Ga 4p": {"electrons_per_atom": 2.5, "centre_eV": -2.41, "lower_mark_eV": -6.5, "upper_mark_eV": -0.4}}, "states_at_the_fermi_level_per_eV_per_atom": 0.45, "mean_states_per_eV_per_atom_in_ranges_from_the_fermi_level": {"−1.5 to 0 eV": 0.52, "−0.3 to 0 eV": 0.49, "0 to 0.3 eV": 0.4, "0 to 1.5 eV": 0.4}, "shares_at_the_fermi_level_percent": {"Ga 4p": 48, "Sr 4d": 26, "Rh 4d": 15, "Ga 4s": 4, "the rest": 6}, "states_at_the_fermi_level_per_eV_per_atom_of_its_element": {"Sr 4d": 0.35, "Rh 4d": 0.42, "Ga 4s": 0.035, "Ga 4p": 0.43}}, "structure": {"cell": {"a": 5.787, "c": 8.837}, "sites": [["Sr", "4f", "1/3", "2/3", 0.0505], ["Rh", "2a", 0, 0, 0], ["Ga", "6h", 0.8467, 0.6934, 0.25]], "relaxed_in": "r²SCAN", "starting_structure": "a calculated one from the Alexandria database"}, "ground_state": {"method": "r²SCAN", "program": "our DFT code", "energy_above_hull_meV_per_atom": 79, "magnetic_order": "none"}, "notes_on_the_results": {"notes": ["Within 1.5 eV of the Fermi level the density of states, per eV and atom and averaged over about 0.1 eV, is highest (0.79) at −0.80 eV. It stays above half of that from −1.28 to +0.18 eV. Within 1.5 eV of the Fermi level it is lowest (0.31) at the lower end of that range."]}, "run_times": {"this_property": ["Our DFT code, r²SCAN single point with density of states, 2 runs (12 atoms, 196 k-points, 1,352-point k-mesh for the density of states): 18 to 20 s each on 16 vCPUs (AMD EPYC).", "Of these, the runs added for the analysis of the shells (methods run: r²SCAN) used 5.3 vCPU-minutes.", "Of these, the runs added for the analysis of the Fermi level (methods run: r²SCAN) used 4.8 vCPU-minutes.", "A calculation may also rest on runs that weren't added for it."]}}